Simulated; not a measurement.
{"formula": "LiZr3Se6", "space_group": "P-3m1", "property": "electric field gradients and quadrupole couplings", "method": {"name": "r²SCAN+rVV10", "program": "dft", "known_error": "In our tests on 74 crystals, 83 quadrupole couplings of various elements lay typically 10% from the measured ones, and within 25% four times in five, though small ones can be far off."}, "notes": ["The gradients are for atoms at rest. Vzz is the tensor's principal value of largest size. A coupling is the size of eQVzz/h, for the isotope's tabulated quadrupole moment Q (Stone, IAEA, INDC(NDS)-0833, 2021). A site's number counts its element's sites in the structure's order."], "caution": "Some of these results are doubtful; see the notes after them.", "structure": {"cell": {"a": 3.761, "c": 18.991}, "sites": [["Li", "1a", 0, 0, 0], ["Zr", "1b", 0, 0, 0.5], ["Zr", "2c", 0, 0, 0.1757], ["Se", "2d", "1/3", "2/3", 0.0865], ["Se", "2d", "1/3", "2/3", 0.4167], ["Se", "2d", "1/3", "2/3", 0.7424]], "relaxed_in": "r²SCAN+rVV10", "starting_structure": "a calculated one, made by putting other elements into a structure from the Materials Project or the Crystallography Open Database and relaxing it with the learned potential PET-OMat"}, "values": {"sites": {"Li": {"Vzz_1e21_V_per_m2": -0.03}, "Zr1": {"Vzz_1e21_V_per_m2": -2.54, "asymmetry": 0.0, "isotope": "91Zr", "quadrupole_coupling_size_MHz": 10.8, "highest_NQR_line_MHz": 3.24}, "Zr2": {"Vzz_1e21_V_per_m2": -3.03, "asymmetry": 0.0, "isotope": "91Zr", "quadrupole_coupling_size_MHz": 12.9, "highest_NQR_line_MHz": 3.87}, "Se1": {"Vzz_1e21_V_per_m2": -0.72, "asymmetry": 0.0}, "Se2": {"Vzz_1e21_V_per_m2": 0.7, "asymmetry": 0.0}, "Se3": {"Vzz_1e21_V_per_m2": 2.0, "asymmetry": 0.0}}}, "ground_state": {"method": "r²SCAN+rVV10", "program": "dft", "energy_above_hull_meV_per_atom": 10, "magnetic_order": "none"}, "notes_on_the_results": {"notes": ["At Zr1, Zr2, Se1, Se2 and Se3, a coarser mesh of k-points may change the gradient by up to a quarter, or by 0.04 × 10²¹ V/m² where it is small.", "At Li the asymmetry comes out as 0.00, with Vzz along c, and 7Li's coupling and highest NQR line as 0.026 and 0.013 MHz. Only Vzz is given as a value, and it shows only that the gradient is near zero, since in a metal so small a one may be mostly the k-mesh's noise.", "The remaining notes are on the crystal's structure and ground state.", "The crystal's relaxation moved far from the starting structure."]}, "run_times": {"this_property": ["r²SCAN+rVV10 single point with electric field gradients, 2 runs (10 atoms): 16 s (972 k-points) and 27 s (2,178 k-points) on 16 vCPUs (Intel Xeon)."]}}